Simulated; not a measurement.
{"subject": "A step of wet etching: the Si–C bond of Si(OH)F₂–CH₃, attacked in water by OH⁻ with N(CH₃)₄⁺, with 3 further water molecules", "context": "The cluster is a free molecule that stands for one site of a low-k organosilicate, with no lattice to hold it. The etchant is met in concentrated TMAH. Clusters and etchants are crossed systematically, so this needn't be a workable etch, and one step's rate isn't a film's etch rate.", "cluster_smiles": "O[Si:1](F)(F)[CH3:2]", "etchant_smiles": "[OH-:3].C[N+](C)(C)C", "numbered_atoms": "1 is the centre, 2 leaves it, and 3 or an atom like it attacks. Protons on N, O, S and halogens are free to move, so the names are of the starting forms.", "total_charge": 0, "method": {"search": "A learned potential (OrbMol-v2), with a correction for the solvent that we fitted to DFT, searched at random for the complexes, intermediates and saddles, with protons passing directly or by way of the other molecules. It kept only paths on which the named etchant breaks the named bond, though a water may bind the centre too, and which leave the cluster's other bonds whole. So an attack by another of the molecules, on another bond or on a capping group may be faster. Most of that search ran on a quicker network that we taught to copy the potential, which then refined the lowest. All structures are closed shells, so no path by way of radicals, or of the solid's own electrons and holes, was searched.", "structures_and_vibrations": "B3LYP-D4 in PySCF, in a C-PCM continuum of water with SMD's radii (but at least 2 Å for metals), then converged the lowest candidates, followed each saddle downhill to both its ends by relaxations in short steps, and gave the vibrations, by differences of its forces. Its basis is def2-SVP on H to F, and def2-TZVP on heavier atoms without the main groups' f functions, with diffuse functions on N, chalcogens and halogens. Every structure, vibration and energy here is from DFT or beyond. ", "energies": "Final energies are single points by PySCF, in the def2-TZVPD basis with density fitting, in SMD's continuum of water at 25 °C, with SMD18's radii for Br and I and at least 2 Å for each metal. Elements past Kr have def2's scalar-relativistic core potentials, and there is no other relativity, no spin–orbit coupling and no counterpoise correction. The second continuum is C-PCM, with 1.2 times the van der Waals radii (1.32 Å for H, and at least 2.4 Å for metals) and no surface tensions. The values in a vacuum are on the same structures. There most ions with two or more negative charges don't bind their last electrons, which only the basis holds in. CCSD(T) is a composite estimate of its basis limit in a vacuum, with ωB97M-V's solvation energy added: Hartree–Fock in quadruple zeta, MP2's correlation extrapolated from triple and quadruple zeta (both by PySCF), and Psi4's DLPNO-CCSD(T) less its local MP2 in triple zeta, with its normal cut-offs, but for a tight one on pairs and looser ones on triples. The bases are jun-cc-pV(n+d)Z for H, B to F and Al to Cl, cc-pwCVnZ for the d block, and aug-cc-pwCVnZ less its highest diffuse shell for the heavier p block, with core potentials from Cu on. The d block's outer cores and the heavier p block's d shells are correlated, and other cores are frozen. On 14 small reactions of ours, the local approximation was 0.014 eV (0.6% of their mean size) from canonical CCSD(T) on average, and at most 0.04 eV (3%), and bound every complex a little too weakly.", "charges_and_bond_orders": "Charges, Wiberg's bond orders (both in intrinsic atomic orbitals) and frontier levels are ωB97M-V's in SMD. Atoms are numbered by their lines in that point's own structure, and angles are in degrees.", "free_energies": "A free energy adds to each method's energy the zero-point and thermal terms of a rigid rotor and harmonic oscillator, with Grimme's free-rotor entropy for soft modes, at 1 mol/L. Each state is the lowest arrangement that was found for it, with no symmetry number or entropy of conformers, so values are for one bond. Changes of conformer and of hydrogen bonds, the moves of protons away from an intermediate's centre or within the reactants' and products' complexes, and a metal's uptake of water are all taken to be fast.", "barriers_and_rates": "The barrier is the largest rise in free energy along the path, from the separate reactants, their complex, or any intermediate that is reached before that rise's top. B3LYP-D4, with estimated thermal terms, judges which minima off the path are so reached. But where such a minimum seemed deep enough to raise the barrier, and its way in lay within about 30 kJ/mol of that top, ωB97M-V at 25 °C settles it for all methods. Every method's barrier is along the path that is lowest by ωB97M-V, which needn't be its own lowest. Rates are Eyring's, with no tunnelling or recrossing. The continuum is that of pure water at 25 °C at every temperature, which is a rough stand-in for a hot or concentrated bath, and its own entropy is counted in the energy. Bringing molecules together costs a gas's entropy here, so a barrier from the separate reactants probably grows too fast with temperature, by roughly 15 kJ/mol in 100 K, and these rates give no reliable activation energy."}, "known_errors": "These calculations missed their check against measurements, in every method. On 31 measured rates of molecules in water, ωB97M-V's barriers are 13 kJ/mol (17%) off on average, which is over a hundredfold in rate. It orders 49 of 53 clearly different pairs of molecules' rates rightly, but its differences are about as far off as the measured ones are large. Against 19 etch rates of Si, Ge and their compounds, each taken as one site's barrier, it's 27 kJ/mol (30%) off, and orders only 16 of 21 clear pairs rightly, so it doesn't predict selectivities. Its 22 activation energies are 30 kJ/mol (51%) too low on average. No molecule tested an oxidation, fluoride's attack on Si, or any bond of Si or Ge but Si–O, and nothing tested HfO₂, ZrO₂, a low-k film or any III–V compound but AlN. Water's own path also runs in such a bath, so a barrier above water's doesn't mean that this etchant slows the step. In our own tests, three new searches in place of the one, with an earlier and less thorough way of following them up, moved 102 barriers by 4 kJ/mol (6%) on average, 13 of them by over 10, and by at most 26. Converging and vibrating the structures again in a triple-zeta basis on every atom moved 21 smaller cases' barriers by 1.2 kJ/mol (1.4%) on average, and by at most 4. The forces leave out the grid's response. Adding it, on a finer grid, moved 34 structures' free energies by 0.3 kJ/mol on average (0.4% of a typical barrier), and by at most 3.", "separate_reactants": {"about": "The zero of every level is the cluster alone at 1 mol/L, and the etchant together with its waters at 1 mol/L, each in the continuum. That leaves out the coming together of C₄H₁₂N⁺ and OH⁻ from a dilute bath, whose free energy is +6 kJ/mol by ωB97M-V at 1 mol/L, from three waters round each.", "cluster": {"centre": "Si2", "centre's_charge": 1.98, "centre's_neighbours": [{"atoms": "Si2–C1", "group": "CH₃, which leaves", "length_ang": 1.822, "bond_order": 0.84, "charge": -0.96}, {"atoms": "Si2–O3", "group": "OH", "length_ang": 1.622, "bond_order": 0.8, "charge": -0.91, "hydrogen_bonds_accepted": 0, "angle_from_the_leaving_atom": 112}, {"atoms": "Si2–F4", "group": "F", "length_ang": 1.613, "bond_order": 0.63, "charge": -0.59, "hydrogen_bonds_accepted": 0, "angle_from_the_leaving_atom": 112}, {"atoms": "Si2–F5", "group": "F", "length_ang": 1.613, "bond_order": 0.63, "charge": -0.59, "hydrogen_bonds_accepted": 0, "angle_from_the_leaving_atom": 112}], "highest_filled_eV": -12.235, "lowest_empty_eV": 0.772}, "etchant_with_its_waters": {"molecules": "C₄H₁₂N⁺ + OH⁻ + 3 H₂O", "highest_filled_eV": -9.823}}, "mechanism": "associative: the centre takes a new group, and the bond breaks afterwards", "lowest_path_found": [{"point": "the reactants' complex", "molecules": "SiCH₃OF₂⁻ + C₄H₁₂N⁺ + 4 H₂O", "free_energy_at_25_C_kJ_per_mol": {"ωB97M-V": -31.3, "PBE0-D3(BJ)": -30.3, "r²SCAN-D4": -31.3, "LC-ωPBE-D3(BJ)": -28.1, "ωB97M-V in C-PCM": -37.6}, "energy_without_thermal_terms_by_ωB97M-V_kJ_per_mol": -92.6, "centre": "Si2", "centre's_charge": 1.89, "centre's_neighbours": [{"atoms": "Si2–C5", "group": "CH₃, which leaves", "length_ang": 1.842, "bond_order": 0.79, "charge": -0.96}, {"atoms": "Si2–O1", "group": "O", "length_ang": 1.576, "bond_order": 0.99, "charge": -1.04, "hydrogen_bonds_accepted": 3, "angle_from_the_leaving_atom": 118}, {"atoms": "Si2–F3", "group": "F", "length_ang": 1.634, "bond_order": 0.59, "charge": -0.6, "hydrogen_bonds_accepted": 0, "angle_from_the_leaving_atom": 107}, {"atoms": "Si2–F4", "group": "F", "length_ang": 1.633, "bond_order": 0.6, "charge": -0.6, "hydrogen_bonds_accepted": 0, "angle_from_the_leaving_atom": 108}]}, {"point": "saddle 1", "what": "Between the two ends of its descents, Si2–O14 forms, H15 moves from O6 to O1 and H37 moves from O14 to O6.", "unstable_mode_per_cm": "124i", "that_mode_mostly_changes": ["Si2–O14"], "free_energy_at_25_C_kJ_per_mol": {"ωB97M-V": 32.3, "PBE0-D3(BJ)": 35.5, "r²SCAN-D4": 28.2, "LC-ωPBE-D3(BJ)": 38.8, "ωB97M-V in C-PCM": 18.5}, "energy_without_thermal_terms_by_ωB97M-V_kJ_per_mol": -38.5, "centre": "Si2", "centre's_charge": 1.87, "centre's_neighbours": [{"atoms": "Si2–C5", "group": "CH₃, which leaves", "length_ang": 1.855, "bond_order": 0.8, "charge": -0.93}, {"atoms": "Si2–O1", "group": "OH", "length_ang": 1.634, "bond_order": 0.81, "charge": -0.95, "hydrogen_bonds_accepted": 0, "angle_from_the_leaving_atom": 123}, {"atoms": "Si2–F3", "group": "F", "length_ang": 1.677, "bond_order": 0.54, "charge": -0.64, "hydrogen_bonds_accepted": 0, "angle_from_the_leaving_atom": 99}, {"atoms": "Si2–F4", "group": "F", "length_ang": 1.639, "bond_order": 0.59, "charge": -0.6, "hydrogen_bonds_accepted": 0, "angle_from_the_leaving_atom": 117}, {"atoms": "Si2–O14", "group": "OH₂", "length_ang": 2.182, "bond_order": 0.26, "charge": -0.78, "hydrogen_bonds_accepted": 0, "angle_from_the_leaving_atom": 85}], "other_changing_bonds": [{"atoms": "O6–H37", "length_ang": 1.559, "bond_order": 0.19}, {"atoms": "O14–H37", "length_ang": 1.024, "bond_order": 0.66}]}, {"point": "intermediate 1", "what": "an adduct", "molecules": "SiCH₅O₂F₂⁻ + C₄H₁₂N⁺ + 3 H₂O", "free_energy_at_25_C_kJ_per_mol": {"ωB97M-V": -33.1, "PBE0-D3(BJ)": -25.2, "r²SCAN-D4": -27.1, "LC-ωPBE-D3(BJ)": -26.8, "ωB97M-V in C-PCM": -44.9}, "energy_without_thermal_terms_by_ωB97M-V_kJ_per_mol": -105.7, "centre": "Si2", "centre's_charge": 1.85, "centre's_neighbours": [{"atoms": "Si2–C5", "group": "CH₃, which leaves", "length_ang": 1.872, "bond_order": 0.76, "charge": -0.93}, {"atoms": "Si2–O1", "group": "OH", "length_ang": 1.696, "bond_order": 0.68, "charge": -0.88, "hydrogen_bonds_accepted": 1, "angle_from_the_leaving_atom": 120}, {"atoms": "Si2–F3", "group": "F", "length_ang": 1.761, "bond_order": 0.46, "charge": -0.68, "hydrogen_bonds_accepted": 0, "angle_from_the_leaving_atom": 92}, {"atoms": "Si2–F4", "group": "F", "length_ang": 1.745, "bond_order": 0.45, "charge": -0.63, "hydrogen_bonds_accepted": 1, "angle_from_the_leaving_atom": 94}, {"atoms": "Si2–O12", "group": "OH", "length_ang": 1.693, "bond_order": 0.68, "charge": -0.88, "hydrogen_bonds_accepted": 1, "angle_from_the_leaving_atom": 120}], "imaginary_modes_counted_as_real_per_cm": ["9i"]}, {"point": "saddle 2", "what": "Between the two ends of its descents, Si2–C5 breaks and H33 moves from O12 to C5.", "unstable_mode_per_cm": "1403i", "that_mode_mostly_changes": ["C5–H33", "O12–H33"], "free_energy_at_25_C_kJ_per_mol": {"ωB97M-V": 107.6, "PBE0-D3(BJ)": 108.5, "r²SCAN-D4": 100.5, "LC-ωPBE-D3(BJ)": 116.8, "ωB97M-V in C-PCM": 100.7}, "energy_without_thermal_terms_by_ωB97M-V_kJ_per_mol": 50.6, "centre": "Si2", "centre's_charge": 1.97, "centre's_neighbours": [{"atoms": "Si2–C5", "group": "CH₃, which leaves", "length_ang": 2.435, "bond_order": 0.24, "charge": -0.96}, {"atoms": "Si2–O1", "group": "OH", "length_ang": 1.656, "bond_order": 0.71, "charge": -0.87, "hydrogen_bonds_accepted": 1, "angle_from_the_leaving_atom": 86}, {"atoms": "Si2–F3", "group": "F", "length_ang": 1.626, "bond_order": 0.6, "charge": -0.59, "hydrogen_bonds_accepted": 0, "angle_from_the_leaving_atom": 86}, {"atoms": "Si2–F4", "group": "F", "length_ang": 1.651, "bond_order": 0.57, "charge": -0.62, "hydrogen_bonds_accepted": 0, "angle_from_the_leaving_atom": 177}, {"atoms": "Si2–O12", "group": "OH", "length_ang": 1.63, "bond_order": 0.78, "charge": -1.0, "hydrogen_bonds_accepted": 1, "angle_from_the_leaving_atom": 77}], "other_changing_bonds": [{"atoms": "C5–H33", "length_ang": 1.521, "bond_order": 0.33}, {"atoms": "O12–H33", "length_ang": 1.16, "bond_order": 0.46}]}, {"point": "the products' complex", "molecules": "SiH₃O₃F₂⁻ + C₄H₁₂N⁺ + CH₄ + 2 H₂O", "free_energy_at_25_C_kJ_per_mol": {"ωB97M-V": -137.2, "PBE0-D3(BJ)": -122.5, "r²SCAN-D4": -133.5, "LC-ωPBE-D3(BJ)": -130.3, "ωB97M-V in C-PCM": -143.0}, "energy_without_thermal_terms_by_ωB97M-V_kJ_per_mol": -208.2, "centre": "Si2", "centre's_charge": 1.95, "centre's_neighbours": [{"atoms": "Si2–C5", "group": "CH₄, which leaves", "length_ang": 5.159, "bond_order": 0, "charge": -0.67}, {"atoms": "Si2–O1", "group": "OH", "length_ang": 1.686, "bond_order": 0.67, "charge": -0.89, "hydrogen_bonds_accepted": 1}, {"atoms": "Si2–F3", "group": "F", "length_ang": 1.742, "bond_order": 0.47, "charge": -0.67, "hydrogen_bonds_accepted": 0}, {"atoms": "Si2–F4", "group": "F", "length_ang": 1.694, "bond_order": 0.49, "charge": -0.66, "hydrogen_bonds_accepted": 0}, {"atoms": "Si2–O6", "group": "OH", "length_ang": 1.688, "bond_order": 0.66, "charge": -0.88, "hydrogen_bonds_accepted": 1}, {"atoms": "Si2–O14", "group": "OH", "length_ang": 1.675, "bond_order": 0.71, "charge": -0.92, "hydrogen_bonds_accepted": 0}], "imaginary_modes_counted_as_real_per_cm": ["25i"]}], "barrier": {"at_25_C_kJ_per_mol": {"ωB97M-V": 140.6, "PBE0-D3(BJ)": 138.8, "r²SCAN-D4": 131.8, "LC-ωPBE-D3(BJ)": 144.9, "ωB97M-V in C-PCM": 145.6}, "range_over_the_methods_kJ_per_mol": 13.8, "that_range_as_percent_of_ωB97M-V's_barrier": 10, "by_ωB97M-V_it_runs": "from intermediate 1 to saddle 2", "its_parts_by_ωB97M-V_kJ_per_mol": {"energy_in_a_vacuum": 175.0, "the_continuum": -18.7, "zero_point_energy": -17.2, "thermal_enthalpy": 0.6, "minus_T_times_entropy": 0.9}, "the_same_rise_by_the_structures'_B3LYP-D4_kJ_per_mol": 154.0}, "rates": [{"celsius": 25, "barrier_by_ωB97M-V_kJ_per_mol": 140.6, "log10_of_the_rate_per_second_with_1_mol_per_L_of_etchant_with_its_parts_together": {"ωB97M-V": -11.8, "PBE0-D3(BJ)": -11.5, "r²SCAN-D4": -10.3, "LC-ωPBE-D3(BJ)": -12.6, "ωB97M-V in C-PCM": -12.7}}, {"celsius": 80, "barrier_by_ωB97M-V_kJ_per_mol": 141.0, "log10_of_the_rate_per_second_with_1_mol_per_L_of_etchant_with_its_parts_together": {"ωB97M-V": -8.0, "PBE0-D3(BJ)": -7.9, "r²SCAN-D4": -6.8, "LC-ωPBE-D3(BJ)": -8.8, "ωB97M-V in C-PCM": -8.7}}], "net_reaction": {"about": "That bond's reaction with the neutral reagent, between separate molecules in the continuum with no explicit water, each at 1 mol/L but for water, which is pure. Against eight measured equilibria, ωB97M-V's net reactions are 28 kJ/mol (109%) too favourable for the four in which HF replaces a borate's OH, and 6 (47%) off on average for the rest.", "smiles": "C[Si](O)(F)F + O >> C + O[Si](O)(F)F", "free_energy_at_25_C_kJ_per_mol": {"ωB97M-V": -88.0, "PBE0-D3(BJ)": -82.9, "r²SCAN-D4": -93.2, "LC-ωPBE-D3(BJ)": -83.0, "CCSD(T)": -90.8, "ωB97M-V in C-PCM": -96.9}, "energy_without_thermal_terms_by_ωB97M-V_kJ_per_mol": -77.3}, "starts_in_the_search": 8186, "series": ["Si–CH₃, with OH or F on the centre, in which what changes is the number of F groups on the centre", "Si(OH)F₂–CH₃ with each etchant"], "structures_ang": {"the separate cluster": ["C -0.295 -0.477 1.139", "Si 0.006 0.411 -0.424", "O 0.866 -0.481 -1.469", "F 0.760 1.815 -0.174", "F -1.375 0.869 -1.122", "H -0.881 0.151 1.828", "H 0.661 -0.735 1.622", "H -0.852 -1.408 0.948", "H 1.111 -0.146 -2.347"], "the reactants' complex": ["O -0.246 -2.099 -0.472", "Si -0.982 -1.702 -1.807", "F -0.033 -0.745 -2.731", "F -1.159 -2.997 -2.786", "C -2.624 -0.880 -1.667", "O 0.352 -4.636 0.206", "C -0.499 2.486 -1.179", "N 0.383 2.357 0.026", "C 0.374 3.644 0.793", "C -0.123 1.250 0.902", "C 1.782 2.045 -0.413", "O -1.262 -1.769 1.961", "O 1.403 -1.546 2.864", "O 2.271 -1.543 0.179", "H 0.124 -3.706 -0.061", "H -3.037 -0.637 -2.659", "H -3.337 -1.538 -1.145", "H -2.534 0.053 -1.089", "H 0.777 -4.541 1.071", "H -0.459 1.548 -1.742", "H -1.523 2.687 -0.843", "H -0.128 3.315 -1.794", "H 0.750 4.441 0.141", "H -0.656 3.858 1.103", "H 1.020 3.530 1.671", "H 0.533 1.170 1.776", "H -1.146 1.489 1.211", "H -0.105 0.315 0.333", "H 1.769 1.101 -0.968", "H 2.136 2.863 -1.053", "H 2.414 1.953 0.478", "H -0.937 -1.900 1.024", "H -1.679 -2.609 2.202", "H 0.444 -1.633 2.664", "H 1.814 -1.543 1.971", "H 1.341 -1.746 -0.129", "H 2.783 -2.335 -0.041"], "saddle 1": ["O 1.053 0.932 -1.823", "Si 1.306 2.180 -0.799", "F 2.957 1.927 -0.651", "F 1.048 1.924 0.799", "C 1.322 3.946 -1.365", "O -1.426 0.630 -2.500", "C 2.056 -1.890 0.411", "N 0.741 -2.077 1.105", "C 0.628 -3.492 1.586", "C -0.376 -1.782 0.149", "C 0.655 -1.142 2.274", "O -3.239 -0.323 -0.899", "O -2.264 1.063 1.247", "O -0.864 2.408 -0.749", "H 0.110 0.758 -2.166", "H 0.983 4.608 -0.551", "H 0.634 4.090 -2.212", "H 2.331 4.260 -1.670", "H -1.687 0.916 -3.386", "H 2.860 -2.105 1.125", "H 2.103 -2.581 -0.438", "H 2.122 -0.854 0.061", "H 1.453 -3.690 2.280", "H 0.689 -4.160 0.719", "H -0.336 -3.611 2.094", "H -0.296 -2.467 -0.703", "H -0.283 -0.745 -0.187", "H -1.328 -1.930 0.671", "H 1.475 -1.373 2.964", "H 0.743 -0.115 1.902", "H -0.313 -1.290 2.766", "H -4.110 -0.022 -1.195", "H -2.580 0.035 -1.590", "H -2.970 1.601 1.635", "H -2.705 0.540 0.526", "H -1.270 2.029 0.066", "H -1.223 1.804 -1.494"], "intermediate 1": ["O 2.724 0.131 2.439", "Si 1.467 0.909 1.608", "F 2.254 2.456 1.906", "F 0.827 -0.671 1.235", "C -0.074 1.458 2.518", "O 2.429 -0.734 -1.910", "C -3.701 0.154 -1.797", "N -2.304 0.106 -1.257", "C -2.294 -0.639 0.044", "C -1.805 1.503 -1.036", "C -1.411 -0.592 -2.238", "O 1.618 1.170 -0.058", "O 4.198 -2.031 1.616", "O 2.038 -2.791 0.021", "H 3.355 0.761 2.819", "H -0.508 2.339 2.015", "H 0.184 1.773 3.542", "H -0.848 0.681 2.576", "H 2.348 -1.551 -1.375", "H -4.337 0.669 -1.068", "H -4.050 -0.874 -1.949", "H -3.689 0.699 -2.748", "H -2.670 -1.654 -0.136", "H -1.265 -0.670 0.420", "H -2.945 -0.111 0.751", "H -0.779 1.450 -0.656", "H -1.832 2.036 -1.993", "H -2.459 1.994 -0.306", "H -1.787 -1.611 -2.386", "H -0.394 -0.616 -1.829", "H -1.429 -0.037 -3.183", "H 2.007 2.032 -0.264", "H 2.140 -0.033 -1.283", "H 3.686 -1.234 1.904", "H 4.942 -1.678 1.105", "H 2.885 -2.685 0.510", "H 1.477 -2.107 0.443"], "saddle 2": ["O -2.319 -0.230 0.544", "Si -2.081 0.134 2.142", "F -3.414 0.704 2.877", "F -2.268 -1.425 2.653", "C -1.698 2.423 1.405", "O 1.423 -1.254 2.790", "C -0.204 0.698 -2.206", "N 1.193 0.443 -1.724", "C 1.735 -0.784 -2.394", "C 2.058 1.620 -2.057", "C 1.181 0.236 -0.239", "O -0.641 0.492 2.817", "O -1.365 -2.588 -0.557", "O 0.944 -3.273 0.902", "H -2.205 0.503 -0.079", "H -1.485 3.292 2.056", "H -1.106 2.535 0.480", "H -2.763 2.509 1.129", "H 0.670 -0.607 2.820", "H -0.816 -0.180 -1.976", "H -0.172 0.871 -3.288", "H -0.594 1.582 -1.687", "H 2.759 -0.951 -2.037", "H 1.096 -1.634 -2.129", "H 1.729 -0.622 -3.478", "H 1.643 2.507 -1.563", "H 3.073 1.419 -1.694", "H 2.061 1.754 -3.145", "H 2.208 0.048 0.094", "H 0.781 1.138 0.234", "H 0.545 -0.625 -0.014", "H 1.468 -1.627 3.683", "H -0.861 1.489 2.266", "H -1.739 -1.764 -0.169", "H -2.052 -3.259 -0.425", "H 1.082 -2.556 1.560", "H 0.133 -3.017 0.411"], "the products' complex": ["O -2.613 -0.235 1.402", "Si -3.188 0.646 0.085", "F -2.278 2.040 0.599", "F -4.056 -0.716 -0.424", "C 0.711 1.085 -3.266", "O -2.317 0.602 -1.361", "C 2.212 -1.101 0.077", "N 1.841 -0.108 1.137", "C 1.178 -0.818 2.279", "C 0.892 0.900 0.562", "C 3.075 0.587 1.626", "O -1.090 -1.790 -1.960", "O -1.561 -2.738 0.655", "O -4.619 1.510 0.195", "H -1.998 0.264 1.958", "H 1.471 1.548 -3.912", "H -0.099 0.674 -3.885", "H 0.301 1.842 -2.581", "H -1.658 1.307 -1.436", "H 2.904 -1.832 0.512", "H 1.297 -1.597 -0.268", "H 2.690 -0.565 -0.751", "H 0.912 -0.076 3.041", "H 0.280 -1.319 1.900", "H 1.883 -1.551 2.688", "H 0.011 0.371 0.186", "H 0.607 1.602 1.353", "H 1.396 1.426 -0.257", "H 3.546 1.098 0.778", "H 2.784 1.311 2.396", "H 3.755 -0.165 2.045", "H 1.171 0.277 -2.678", "H -1.519 -0.916 -1.789", "H -1.943 -1.903 1.001", "H -0.160 -1.577 -2.125", "H -4.490 2.423 0.488", "H -1.329 -2.505 -0.271"]}, "run_times": ["search by a learned potential (OrbMol-v2) plus a model of solvation (37 atoms): 836 s on 32 vCPUs (Intel Xeon).", "convergence of saddles, with the descents to their ends, by B3LYP-D4 in C-PCM water, in PySCF, 2 runs (37 atoms): 1,244 to 1,444 s each on 16 vCPUs (AMD EPYC).", "relaxation of the lowest candidates by B3LYP-D4 in C-PCM water, in PySCF, 3 runs (37 atoms): 790 to 912 s each on 16 vCPUs (AMD EPYC).", "vibrations by B3LYP-D4 in C-PCM water, in PySCF, 5 runs (37 atoms): 905 to 2,128 s each on 32 vCPUs (AMD EPYC, Intel Xeon).", "search by a learned potential (OrbMol-v2) plus a model of solvation, 4 runs (3 to 9 atoms): 10 to 171 s each on 4 vCPUs (AMD EPYC).", "relaxation of the lowest candidates by B3LYP-D4 in C-PCM water, in PySCF, 4 runs (3 to 9 atoms): 17 to 53 s each on 4 vCPUs (AMD EPYC, Intel Xeon).", "vibrations by B3LYP-D4 in C-PCM water, in PySCF, 4 runs (3 to 9 atoms): 7 to 100 s each on 4 vCPUs (AMD EPYC).", "search by a learned potential (OrbMol-v2) plus a model of solvation (28 atoms): 2,044 s on 16 vCPUs (AMD EPYC).", "relaxation of the lowest candidates by B3LYP-D4 in C-PCM water, in PySCF (28 atoms): 419 s on 8 vCPUs (AMD EPYC).", "vibrations by B3LYP-D4 in C-PCM water, in PySCF (28 atoms): 659 s on 16 vCPUs (AMD EPYC).", "def2-TZVPD single points in PySCF, in four functionals in SMD water, and in ωB97M-V also in C-PCM and a vacuum, 5 runs (37 atoms): 1,091 to 1,671 s each on 8 vCPUs (AMD EPYC, Intel Xeon).", "def2-TZVPD single points in PySCF, in four functionals in SMD water, and in ωB97M-V also in C-PCM and a vacuum, 5 runs (3 to 28 atoms): 18 to 758 s each on 4 vCPUs (AMD EPYC, Intel Xeon)."]}